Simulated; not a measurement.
{"formula": "SrY3Ag4", "space_group": "P4/mmm", "property": "optical response and colour of a metal", "method": {"name": "r²SCAN", "program": "dft", "known_error": "In our tests on 21 metals, its reflectance near 633 nm missed the measured one by 4 percentage points in the median, but by 19 to 28 in copper, TiN and AuAl₂, and in an earlier test by 38 in VN."}, "notes": ["The spectrum is that of independent particles, without local fields or spin–orbit coupling. The free electrons' damping isn't calculated, but taken as 0.1 eV. The transitions between bands are smeared by 0.1 eV, and their lifetimes, which would smooth peaks and dips, are left out.", "A reflectance is a flat surface's at normal incidence, and the colour is that of its mirror reflection in daylight. They and ε are means over polarisations. The film is free-standing and has that mean ε, and the sunlight is AM1.5G. The sphere is far smaller than the wavelength, and a value for a range is a mean over photon energy. The dip is the lowest clear local minimum from 390 to 750 nm, and its place is only rough.", "r²SCAN puts the filled d bands of Ag too high, so any transitions from them begin too low, in a true metal by some tenths of an eV.", "The lowest plasmon is taken as the first energy at which ε₁ rises through zero with an ε₂ under 2, or under 5 if that zero is sharp. The strongest peak of energy loss can lie far higher. Over 8 eV ε₁ often grazes zero, so the plasmon can be many eV wide, and another zero could have counted. Its energy hasn't been tested against measurement."], "structure": {"cell": {"a": 5.2, "c": 7.381}, "sites": [["Sr", "1a", 0, 0, 0], ["Y", "1b", 0, 0, 0.5], ["Y", "1c", 0.5, 0.5, 0], ["Y", "1d", 0.5, 0.5, 0.5], ["Ag", "4i", 0, 0.5, 0.27]], "relaxed_in": "r²SCAN", "starting_structure": "a calculated one from the Alexandria database"}, "values": {"unscreened_plasma_energy_of_free_electrons_eV": 4.81, "least_unscreened_plasma_energy_over_polarisations_eV": 4.73, "polarisation_of_plasmon_and_onset": "none, as they are those of the mean ε", "lowest_plasmon_eV": 10.98, "interband_onset_eV": null, "reflectance_percent": {"450 nm": 37, "550 nm": 36, "633 nm": 45, "650 nm": 49}, "permittivity_at_633_nm": {"ε1": -2.5, "ε2": 5.2}, "dip_in_reflectance": {"wavelength_nm": 560, "reflectance_percent": 36}, "interband_ε2": {"0.5 eV": 53, "0.75 eV": 44, "1 eV": 19, "1.25 eV": 9.6, "1.5 eV": 5.4, "2 eV": 5.1, "3 eV": 5.8, "5 eV": 5.3}, "plasmonic_quality_−ε1/ε2_at_633_nm": 0.47, "colour_CIELAB": {"L*": 68, "a*": 3, "b*": 1, "C*": 3}, "sunlight_absorbed_by_an_opaque_piece_percent": 38, "daylight_through_a_10_nm_film_percent": 52, "width_of_hyperbolic_range_eV": 0.0, "absorption_of_a_small_sphere_in_water_um2_per_um3": {"400 to 700 nm": 35, "700 to 1350 nm": 7.8}, "mean_interband_ε2_from_800_to_2500_nm": 24}, "ground_state": {"method": "r²SCAN", "program": "dft", "energy_above_hull_meV_per_atom": 49, "magnetic_order": "none"}, "notes_on_the_results": {"notes": ["The free electrons' plasma energy is 4.81 eV (4.8 across c and 4.7 along c). The mean ε₁ first rises through zero at 2.29 eV, but with an ε₂ of 7.2 that is too damped to count as a plasmon. The lowest zero that is sharp, or has little loss, is the plasmon at 10.98 eV.", "Up to 8 eV, the mean ε₂ of the transitions between bands has local peaks of 7.7 at 2.4 eV, 6.9 at 4.0 eV and 5.3 at 6.0 eV. It is already over 1 at 0.3 eV, the lowest energy that is looked at, so no onset is given. A clear window, in which it stays under 1 just above the plasmon, is looked for only where the plasmon lies under 5 eV.", "At 633 nm, depending on the polarisation, it reflects 48% across c and 39% along c, a contrast of 9 points.", "Between 0.5 and 5 eV, a small sphere of it in water absorbs with its most prominent peak at 1.86 eV, where its cross-section for each volume is 41 μm² per μm³ and ε is −3.0 + 4.5i for the polarisation that absorbs most. By 5 eV that cross-section has risen further, to 80. The sphere's plasmon needs ε₁ near −3.5 and a small ε₂.", "From 2.12 eV to 2.44 eV, ε₁ is negative for one polarisation and positive for another, and that is the widest of several such stretches. But to count as hyperbolic it has to be larger in size than ε₂ in both, and no such range is 0.05 eV wide. Within that stretch it comes nearest at 2.23 eV, where ε is −0.50 + 6.5i across c and 0.56 + 7.3i along c."]}, "run_times": {"this_property": ["r²SCAN single point with independent-particle optics (8 atoms, 294 k-points, 147-point k-mesh for the optics, 137 bands, k·p interpolation between the k-points): 69 s on 4 vCPUs (AMD EPYC)."]}}